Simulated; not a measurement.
{"formula": "Mg2VSbO6", "space_group": "R3", "property": "lattice thermal conductivity", "of": {"temperature_K": 600}, "method": {"name": "the phonons' Boltzmann equation with three-phonon, four-phonon and isotope scattering but none by spins, and wave-like tunnelling between branches, on forces from r²SCAN", "program": "The DFT code, phono3py 4.13 and FourPhonon 1.3, with our own scripts for the force constants", "known_error": "In our test of r²SCAN near 300 K on 44 crystals that are bonded in three dimensions, it lay typically 13% above single crystals' measured values and 50% above polycrystals', and one in ten was off by a factor of 2. None of those was a metal or a magnet, or held hydrogen."}, "notes": ["The crystal is taken as perfectly ordered, and any mixing of its elements on one kind of site, as in a solid solution, would usually lower the conductivity, and greatly if their masses differ widely.", "The conductivity is a mean over directions, for the perfect lattice as it is at 0 K, whether or not that survives to this temperature.", "The force constants were fitted to the forces in 70 randomly displaced supercells, with Born charges found by perturbation theory with PBEsol+U, on the crystal as relaxed in that, with a U of 2.4 eV on V.", "The strongest bonds set the cubic forces' share, which says little of a loosely held atom.", "The carriers' medians are weighted by the heat that each mode carries, and that of the free path needn't be the product of the other two. These medians follow whichever modes still carry the heat, so more scattering can raise them.", "Branches are counted from the lowest at each wavevector.", "The phonons' mesh has 1,089 wavevectors, and a listed mode's share of the heat is that of all its equivalent wavevectors together. The modes nearest Γ also stand for the longer waves that the mesh misses, so their shares, and those of the lowest frequencies, depend on the mesh.", "Tunnelling between branches is in the conductivity, and is left out of the shares of the heat and of the medians.", "An element's sites are numbered in the order in which the structure lists them.", "The heat capacity and the diffusivity too are the vibrations' alone.", "Wavevectors q are in the reciprocal axes of the conventional cell.", "The values leave out spin–orbit coupling.", "The remaining notes are on the crystal's structure and ground state.", "r²SCAN can choose the wrong magnetic order, or give one to a crystal that really has none."], "caution": "The crystal's structure or ground state is in some doubt; see the notes after the results.", "values": {"conductivity_W_per_m_K": 5.6, "conductivity_by_axis_W_per_m_K": {"a": 5.5, "b": 5.5, "c": 5.9}, "isotopically_pure_conductivity_W_per_m_K": 5.6, "conductivity_in_100_nm_grains_W_per_m_K": 4.3, "frequency_below_which_heat_is_carried_in_100_nm_grains_cm-1": {"50%": 105, "90%": 302}, "percent_of_heat_by_the_lowest_three_branches_in_100_nm_grains": 83, "lattice_thermal_diffusivity_mm2_per_s": 1.6, "isochoric_heat_capacity_MJ_per_m3_K": 3.62, "heat_carriers": {"median_free_path_nm": 21, "median_speed_km_per_s": 4.1, "median_lifetime_ps": 4.9, "percent_of_heat_capacity_that_carries_half_the_heat": 0.64}, "frequency_below_which_heat_is_carried_cm-1": {"50%": 87, "90%": 225}, "percent_of_heat_by_frequency_cm-1": {"0 to 50": 18, "50 to 100": 39, "100 to 150": 28, "150 to 200": 4, "200 to 250": 3, "250 to 300": 1, "300 to 350": 3, "over 350": 5}, "percent_of_heat_by_branch": {"1": 22, "2": 37, "3": 29, "4": 1, "5": 1, "6": 1, "7 to 30": 9}, "modes_that_carry_the_most_heat": [{"branch": 3, "at": "q = (1/11, 0, 0)", "equivalent_wavevectors": 6, "frequency_cm-1": 54, "speed_km_per_s": 7.8, "lifetime_ps": 16, "percent_of_heat": 6.7}, {"branch": 2, "at": "q = (1/11, 0, 1/3)", "equivalent_wavevectors": 6, "frequency_cm-1": 46, "speed_km_per_s": 4.4, "lifetime_ps": 31, "percent_of_heat": 4.3}, {"branch": 3, "at": "q = (0, 0, 1/3)", "equivalent_wavevectors": 2, "frequency_cm-1": 62, "speed_km_per_s": 7.5, "lifetime_ps": 21, "percent_of_heat": 3.9}, {"branch": 2, "at": "q = (1/11, 0, 0)", "equivalent_wavevectors": 6, "frequency_cm-1": 30, "speed_km_per_s": 4.5, "lifetime_ps": 26, "percent_of_heat": 3.7}, {"branch": 2, "at": "q = (0, 1/11, 1/3)", "equivalent_wavevectors": 6, "frequency_cm-1": 47, "speed_km_per_s": 4.4, "lifetime_ps": 25, "percent_of_heat": 3.6}, {"branch": 3, "at": "q = (1/11, 0, 1/3)", "equivalent_wavevectors": 6, "frequency_cm-1": 81, "speed_km_per_s": 7.3, "lifetime_ps": 6.2, "percent_of_heat": 2.4}, {"branch": 1, "at": "q = (1/11, 0, 0)", "equivalent_wavevectors": 6, "frequency_cm-1": 26, "speed_km_per_s": 4.0, "lifetime_ps": 20, "percent_of_heat": 2.2}, {"branch": 3, "at": "q = (0, 1/11, 1/3)", "equivalent_wavevectors": 6, "frequency_cm-1": 80, "speed_km_per_s": 7.3, "lifetime_ps": 5.2, "percent_of_heat": 2.0}], "heat_capacity_weighted_anharmonic_linewidth_percent_of_frequency": 2.8, "cubic_forces_at_classical_thermal_displacements_percent_of_harmonic": 21, "four_phonon_percent_of_heat_carrying_phonons_scattering": 6, "tunnelling_percent_of_conductivity": 12}, "structure": {"cell": {"a": 5.144, "c": 13.796}, "sites": [["Mg", "3a", 0, 0, 0], ["Mg", "3a", 0, 0, 0.4993], ["V", "3a", 0, 0, 0.209], ["Sb", "3a", 0, 0, 0.7066], ["O", "9b", 0.0401, 0.3523, 0.7761], ["O", "9b", 0.0418, 0.6838, 0.278]], "relaxed_in": "r²SCAN", "starting_structure": "a calculated one from the Alexandria database"}, "ground_state": {"method": "r²SCAN", "program": "dft", "energy_above_hull_meV_per_atom": 85, "magnetic_order": "antiferromagnetic"}, "notes_on_the_results": {"notes": ["The forces are those of the antiferromagnetic state that was calculated, at 0 K. Its spins then have less symmetry than the crystal, so the fit averages the force constants over their domains, and misses the harmonic forces by 1.4%. Heat that the spins carry is left out, and so is their scattering of phonons. That scattering would lower the lattice's part, above all where the spins are disordered. In our test at 300 K, MnF₂, MnO and MnTe, and NiO and Fe₂O₃ with a U, came out at 0.7 to 1.4 times their measured conductivities, but Cr₂O₃ at 3.4 times.", "The conductivity would be 6% higher without four-phonon scattering, and unchanged in the relaxation-time approximation.", "Our own correction for the longest sound waves, which phono3py's mesh samples poorly, gives 12% of the conductivity.", "The grains' walls are taken to scatter every phonon. The conductivity in grains includes 0.65 W/(m K) of tunnelling, which was calculated again with the walls' scattering added to the modes' widths.", "Tunnelling isn't calculated again for the mean values without four-phonon scattering and with one isotope of each element, but is held at 0.65 W/(m K).", "By the fitted force constants, the lowest optical mode at Γ is 223 cm⁻¹, moving the atoms mostly along c, with 50% of its kinetic energy on Mg (39% on Mg1 and 11% on Mg2), 23% on Sb and 22% on V; and the lowest mode of the waves that double the cell, at q = (0, 0, 3/2), is 127 cm⁻¹, moving the atoms mostly perpendicular to c, with 55% of its kinetic energy on Sb, 29% on O (15% on O1 and 14% on O2) and 16% on Mg (11% on Mg1). A mode can be low because its atoms are heavy, so these shares needn't show which atom is held most loosely.", "A separate calculation of its harmonic spectrum, by frozen waves, found no imaginary mode at its own wavevectors.", "The remaining notes are on the crystal's structure and ground state.", "Without a U, the gap in r²SCAN of a compound with moments on an open d shell can be several times too narrow."]}, "run_times": {"this_property": ["Drawing of randomly displaced supercells: 3 s on 4 vCPUs (AMD EPYC).", "r²SCAN single point, 74 runs (spin-polarised): from 18 s (60 atoms, 12 k-points) to 4.5 min (100 atoms, 12 k-points) on 16 vCPUs, summing to 74 min.", "PBEsol+U single point, 4 runs (20 atoms, spin-polarised): from 10 s (24 k-points, light settings) to 31 s (54 k-points) on 4 vCPUs (Intel Xeon), summing to 80 s.", "PBEsol+U single point (20 atoms, 192 k-points, spin-polarised): 19 s on 16 vCPUs (AMD EPYC).", "PBEsol+U search for the lowest filling of the orbitals, 2 runs (20 atoms, 12 k-points, spin-polarised, light settings): 9 to 34 s each on 4 vCPUs (Intel Xeon).", "PBEsol+U relaxation (20 atoms, 54 k-points, spin-polarised, 6 steps): 15 s on 16 vCPUs (AMD EPYC).", "PBEsol+U single point with band energies, 2 runs (20 atoms, 192 k-points, spin-polarised): 22 s (bands at 22 k-points) and 36 s (bands at 133 k-points) on 16 vCPUs (AMD EPYC).", "PBEsol+U DFPT permittivity and Born charges with their ground state (20 atoms, 72 k-points, further k-points of its own for the field's response, spin-polarised): 51 s on 16 vCPUs (AMD EPYC).", "phono3py and FourPhonon, phonon Boltzmann transport with three-phonon scattering and randomly sampled four-phonon processes, after a fit of force constants to given forces (10 atoms, 1,089 three-phonon q-points): 3.6 min on 16 vCPUs (Intel Xeon).", "Together these used 21 vCPU-hours."]}}